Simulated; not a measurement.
{"material": "amorphous SiO₂/largely crystalline HfO₂ with an oxide layer of 50% Mg and 50% Sc, at 10.9×10¹⁴ cations/cm²", "family": "thinner and thicker dipole layers between amorphous silica and largely crystalline hafnia", "design": {"dopant": "Sc", "codopant": "Mg", "share": 50, "cations": 12}, "added_cations_1e14_per_cm2": {"Mg": 5.44, "Sc": 5.44}, "method": "Learned potentials made this structure. NEP89 quenched the two films, and PET-MAD relaxed them, and then, with every mass set to 25 u, melted the middle of the stack at 5000 K, held it at 3200 K for 4.5 ps, cooled it to 1400 K in 9 ps and then to 100 K, and relaxed it. r²SCAN at 500 eV (PAW, Γ point, dipole correction) then relaxed it for up to 12 steps, towards 0.12 eV/Å. Atoms tagged 0 stayed where the potentials put them, and those tagged 2 moved as one body. The undoped stacks' and crystalline oxides' values were calculated beforehand in the DFT code, with the same PAW files. A threshold shift is the vacuum step of a blank, which is the same stack with a layer of HfO₂, less this stack's. The blank's layer has as many cations as this one. What HSE06 adds to the blank is taken from a blank with eight. No cell was tested for whether bonds still join the silica to the hafnia.", "check_against_measurements": "At this dose the method failed its check. With La, Al and Y, mean shifts from the blank were 0.37 V off, where predicting no shift gives 0.29, though the three came out in the measured order. From the stack with no layer, which wasn't the check's zero, they were 0.20 V off. The measured values were interpolated or scaled from other doses, and the other elements and quantities are unchecked at this one. Measured with Mg alone, in other stacks: −0.2 V (Ritzenthaler et al., ICICDT 2015) and −0.5 V (Sato et al., VLSI Symposium 2008), both at unknown doses. Measured with Sc alone, in other stacks: −0.05 V for a whole film of its oxide, with fixed charge taken out (Adachi et al., ECS Transactions 11(4), 157, 2007).", "limits": "There is no silicon channel, gate metal or fixed charge, and the layer was put at the interface by hand. The potentials have no explicit long-range electrostatics. PET-MAD's energies favour large dipoles more than r²SCAN's do, so it probably exaggerates differences between layers. The slab's free faces can set its gap. The melt's height is fixed by an assumed volume for each oxide, which the added thickness mostly repeats.", "note": "This is one small glass. Its step scatters from glass to glass by 0.6 to 1.2 V, depending on the layer, so only the mean of many is a prediction. A state's shares are as the DFT code divides it among the atoms, and another division would give other shares.", "zero_of_the_shifts": "The blank only adds HfO₂ to HfO₂, which should shift nothing, yet its vacuum step lies 0.41 ± 0.05 V from that of the stack with no layer, for an unknown cause. So the zero of these shifts is unsure by about that much, and those from the blank were mostly more negative than the measured ones.", "threshold_shift_of_all_cells_V": {"mean": -0.558, "standard_error": 0.078, "cells": 127, "mean_from_the_stack_with_no_layer": -0.146}, "r2SCAN": {"vacuum_step_hafnia_less_silica_eV": 0.528, "slab_gap_eV": 3.32, "highest_filled_state_shares": {"O": 0.96, "Si": 0.0, "Hf": 0.04, "Sc": 0.0, "Mg": 0.0}, "lowest_empty_state_shares": {"O": 0.36, "Si": 0.05, "Hf": 0.15, "Sc": 0.42, "Mg": 0.03}, "threshold_shift_V": -1.927, "largest_force_left_eV_per_angstrom": 0.108, "dopants": {"Mg": {"effective_coordination_number": 4.56, "oxygen_bond_angstrom": 2.054, "share_of_its_oxygens_on_Si": 0.35, "share_of_its_oxygens_on_Hf": 0.73}, "Sc": {"effective_coordination_number": 4.18, "oxygen_bond_angstrom": 2.038, "share_of_its_oxygens_on_Si": 0.48, "share_of_its_oxygens_on_Hf": 0.52}}, "Si_O_Si_bridges": 39, "oxygens_on_one_Si": 18, "O_O_bonds": 0}, "structure_from_the_learned_potentials": {"cell_angstrom": [10.5, 10.5, 30.0], "elements": "O Si O O O Si Si Si Si O O Si O O Si O O Si O O O Si O O O O O Si Si Si O O O O O Si O Si O Si O O O Si Si O O O Si Si O O Si O Si O O O O O O Si O O Si O O O O O O Si Hf O O Hf O Hf O Hf O O Hf O Hf O O O O O Hf Hf Hf O O Hf O O O Hf O Hf O Hf O O O O Hf Hf Hf Hf O Hf O O O Hf O O O O O Hf O Hf O O O O Hf O O O O Hf O O O O O Hf O O O O Sc O O O O O O Mg O Mg O Sc O O Mg Mg Sc O Mg Mg Sc Sc O Sc O", "tags": "000101101000011110101101111000110100010111000001100111101000011001010111222211211122221111112221221122221111221112222112212122111112211121222211111111111111111111111111111", "positions_angstrom": [[9.705, 2.914, 5.564], [5.353, 4.503, 6.975], [2.316, 9.972, 6.089], [6.233, 3.35, 10.795], [0.91, 6.389, 7.905], [8.544, 3.011, 16.085], [4.885, 7.529, 17.559], [0.956, 6.766, 6.305], [3.404, 6.488, 15.326], [6.154, 0.969, 8.17], [7.594, 1.298, 6.002], [10.492, 2.656, 8.714], [0.578, 3.699, 7.619], [5.514, 10.172, 10.297], [4.789, 2.712, 11.231], [1.675, 7.364, 10.271], [4.142, 8.167, 11.169], [9.18, 1.547, 6.341], [6.999, 8.303, 10.858], [6.654, 5.392, 6.596], [1.468, 2.947, 11.549], [2.56, 8.513, 11.082], [1.204, 1.643, 9.092], [2.359, 9.959, 10.349], [8.864, 2.853, 17.701], [5.523, 6.122, 18.17], [9.933, 4.389, 12.448], [7.882, 5.614, 7.601], [3.874, 9.891, 6.625], [2.011, 6.292, 9.09], [1.873, 5.99, 15.166], [6.516, 6.001, 10.385], [5.508, 2.968, 6.458], [1.806, 5.416, 12.422], [10.183, 0.298, 5.991], [0.75, 9.684, 6.554], [4.953, 0.424, 5.923], [7.699, 7.074, 9.96], [9.308, 1.839, 7.939], [2.305, 4.371, 11.317], [10.375, 10.379, 10.586], [3.86, 4.05, 11.364], [0.666, 5.363, 5.482], [6.073, 1.426, 6.605], [3.725, 6.947, 6.788], [9.153, 5.271, 6.756], [5.13, 4.514, 8.596], [1.971, 4.866, 9.808], [10.255, 3.122, 11.572], [10.303, 4.247, 6.298], [4.221, 5.457, 6.33], [9.898, 3.36, 10.021], [1.079, 0.062, 9.51], [9.122, 9.745, 12.831], [6.335, 4.543, 9.705], [3.804, 10.355, 8.19], [9.547, 1.797, 12.128], [2.442, 7.147, 5.852], [4.506, 8.368, 6.55], [0.769, 9.697, 8.188], [0.193, 8.203, 6.088], [5.556, 8.993, 11.362], [7.256, 5.326, 16.371], [7.91, 7.113, 8.252], [4.909, 0.551, 9.139], [1.75, 8.389, 12.462], [7.689, 4.542, 8.822], [4.281, 1.831, 9.951], [3.37, 6.848, 8.384], [5.766, 9.439, 12.866], [9.078, 6.997, 10.816], [10.11, 0.268, 12.146], [0.929, 6.556, 24.079], [0.921, 2.554, 22.511], [0.929, 5.079, 22.695], [4.427, 1.302, 24.092], [9.781, 9.136, 20.833], [4.542, 8.168, 20.449], [2.679, 5.405, 24.511], [10.438, 8.936, 17.345], [2.693, 9.16, 20.835], [9.03, 7.439, 16.664], [6.177, 3.965, 22.985], [6.179, 0.154, 24.518], [0.926, 1.299, 24.091], [7.925, 10.332, 22.697], [1.07, 9.774, 18.802], [4.331, 2.487, 16.398], [7.996, 5.255, 19.284], [3.836, 4.39, 18.156], [7.687, 3.223, 19.724], [2.634, 2.716, 17.974], [7.928, 6.555, 24.082], [4.424, 7.803, 22.504], [0.927, 10.334, 22.69], [0.555, 4.809, 14.15], [2.676, 2.596, 24.466], [7.922, 2.555, 22.506], [7.822, 7.96, 19.348], [5.526, 4.245, 16.704], [6.18, 7.845, 24.459], [7.926, 1.304, 24.09], [4.428, 10.33, 22.703], [2.677, 3.964, 22.99], [6.939, 2.899, 15.674], [3.778, 7.906, 14.56], [0.418, 6.108, 20.345], [9.872, 6.691, 13.607], [6.177, 9.217, 22.987], [9.676, 9.22, 22.976], [0.962, 8.014, 20.214], [4.509, 5.015, 20.062], [9.319, 1.72, 15.39], [4.428, 6.55, 24.086], [2.671, 7.848, 24.457], [9.67, 2.6, 24.468], [7.923, 7.805, 22.497], [0.842, 4.16, 20.207], [3.842, 1.279, 18.817], [9.678, 5.41, 24.509], [4.426, 5.079, 22.696], [6.109, 7.856, 16.566], [9.678, 7.85, 24.447], [0.667, 1.252, 15.102], [4.424, 2.551, 22.506], [2.676, 9.216, 22.982], [9.498, 3.547, 20.725], [2.806, 4.135, 20.822], [0.792, 7.401, 18.214], [6.188, 9.331, 20.873], [7.607, 6.606, 17.922], [9.678, 0.156, 24.507], [6.178, 5.404, 24.51], [1.305, 2.077, 19.474], [5.7, 6.541, 20.694], [8.034, 9.816, 19.992], [2.673, 0.153, 24.51], [6.169, 3.155, 18.288], [7.927, 5.082, 22.694], [0.93, 7.804, 22.493], [6.174, 2.596, 24.461], [9.675, 3.967, 22.99], [6.131, 3.917, 20.822], [3.216, 6.692, 19.767], [1.286, 4.314, 18.269], [1.392, 2.97, 14.239], [2.217, 9.268, 14.21], [1.271, 1.694, 16.876], [4.696, 8.786, 18.524], [3.438, 7.078, 16.904], [7.216, 1.144, 19.484], [9.436, 4.314, 15.346], [0.972, 0.423, 13.062], [0.367, 6.707, 11.829], [7.25, 7.492, 14.091], [7.664, 6.503, 20.894], [9.098, 10.202, 18.208], [5.62, 1.235, 17.971], [4.561, 1.983, 12.652], [4.491, 5.32, 15.269], [2.322, 0.384, 19.81], [2.177, 6.036, 18.105], [8.376, 7.999, 12.605], [3.076, 0.542, 14.434], [10.272, 1.442, 18.276], [2.521, 1.769, 12.921], [5.779, 8.77, 14.787], [8.49, 6.304, 15.11], [5.701, 0.043, 15.824], [4.932, 1.457, 14.796], [0.763, 9.655, 15.594]]}, "structure_after_r2SCAN": {"cell_angstrom": [10.5, 10.5, 30.0], "elements": "O Si O O O Si Si Si Si O O Si O O Si O O Si O O O Si O O O O O Si Si Si O O O O O Si O Si O Si O O O Si Si O O O Si Si O O Si O Si O O O O O O Si O O Si O O O O O O Si Hf O O Hf O Hf O Hf O O Hf O Hf O O O O O Hf Hf Hf O O Hf O O O Hf O Hf O Hf O O O O Hf Hf Hf Hf O Hf O O O Hf O O O O O Hf O Hf O O O O Hf O O O O Hf O O O O O Hf O O O O Sc O O O O O O Mg O Mg O Sc O O Mg Mg Sc O Mg Mg Sc Sc O Sc O", "tags": "000101101000011110101101111000110100010111000001100111101000011001010111222211211122221111112221221122221111221112222112212122111112211121222211111111111111111111111111111", "positions_angstrom": [[9.705, 2.914, 5.564], [5.353, 4.503, 6.975], [2.316, 9.972, 6.089], [6.167, 3.381, 10.822], [0.91, 6.389, 7.905], [8.428, 3.064, 16.15], [4.715, 7.617, 17.596], [0.956, 6.766, 6.305], [3.261, 6.556, 15.35], [6.154, 0.969, 8.17], [7.594, 1.298, 6.002], [10.492, 2.656, 8.714], [0.578, 3.699, 7.619], [5.524, 10.167, 10.28], [4.719, 2.726, 11.243], [1.688, 7.383, 10.256], [4.14, 8.157, 11.134], [9.18, 1.547, 6.341], [6.978, 8.292, 10.848], [6.654, 5.392, 6.596], [1.378, 2.943, 11.56], [2.568, 8.531, 11.076], [1.204, 1.643, 9.092], [2.388, 9.975, 10.332], [8.747, 2.903, 17.754], [5.365, 6.224, 18.227], [9.768, 4.282, 12.517], [7.882, 5.614, 7.601], [3.874, 9.891, 6.625], [2.011, 6.292, 9.09], [1.741, 6.06, 15.109], [6.527, 6.002, 10.38], [5.508, 2.968, 6.458], [1.644, 5.428, 12.368], [10.183, 0.298, 5.991], [0.75, 9.684, 6.554], [4.953, 0.424, 5.923], [7.711, 7.082, 9.965], [9.308, 1.839, 7.939], [2.201, 4.369, 11.309], [10.4, 10.319, 10.588], [3.76, 4.046, 11.378], [0.666, 5.363, 5.482], [6.073, 1.426, 6.605], [3.725, 6.947, 6.788], [9.153, 5.271, 6.756], [5.13, 4.514, 8.596], [1.948, 4.859, 9.778], [10.162, 3.086, 11.581], [10.303, 4.247, 6.298], [4.221, 5.457, 6.33], [9.878, 3.363, 10.01], [1.088, 0.06, 9.517], [9.116, 9.663, 12.807], [6.331, 4.544, 9.714], [3.804, 10.355, 8.19], [9.46, 1.719, 12.039], [2.442, 7.147, 5.852], [4.506, 8.368, 6.55], [0.769, 9.697, 8.188], [0.193, 8.203, 6.088], [5.547, 8.99, 11.349], [7.129, 5.419, 16.446], [7.91, 7.113, 8.252], [4.909, 0.551, 9.139], [1.745, 8.435, 12.452], [7.689, 4.542, 8.822], [4.275, 1.833, 9.939], [3.37, 6.848, 8.384], [5.73, 9.427, 12.85], [9.079, 7.003, 10.823], [10.079, 0.221, 12.141], [0.74, 6.709, 24.137], [0.732, 2.707, 22.568], [0.74, 5.232, 22.753], [4.238, 1.455, 24.149], [9.582, 9.296, 20.888], [4.364, 8.29, 20.503], [2.49, 5.559, 24.569], [10.248, 9.072, 17.378], [2.501, 9.301, 20.869], [8.891, 7.532, 16.74], [5.988, 4.118, 23.043], [5.99, 0.307, 24.575], [0.737, 1.452, 24.148], [7.736, 10.486, 22.754], [0.807, 10.028, 18.85], [4.252, 2.536, 16.501], [7.822, 5.371, 19.36], [3.711, 4.471, 18.21], [7.528, 3.348, 19.848], [2.456, 2.854, 18.059], [7.739, 6.708, 24.139], [4.235, 7.956, 22.561], [0.738, 10.487, 22.747], [0.401, 4.834, 14.148], [2.487, 2.749, 24.523], [7.734, 2.709, 22.563], [7.637, 8.069, 19.421], [5.393, 4.337, 16.767], [5.991, 7.998, 24.516], [7.738, 1.457, 24.147], [4.239, 10.483, 22.76], [2.488, 4.117, 23.047], [6.821, 2.985, 15.74], [3.659, 7.973, 14.586], [0.252, 6.286, 20.366], [9.761, 6.694, 13.602], [5.988, 9.37, 23.044], [9.487, 9.373, 23.033], [0.757, 8.206, 20.287], [4.339, 5.138, 20.118], [9.192, 1.788, 15.405], [4.239, 6.703, 24.144], [2.482, 8.001, 24.514], [9.481, 2.753, 24.525], [7.734, 7.958, 22.554], [0.667, 4.334, 20.267], [3.669, 1.437, 18.93], [9.489, 5.564, 24.567], [4.238, 5.232, 22.754], [5.933, 7.924, 16.592], [9.489, 8.004, 24.504], [0.546, 1.334, 15.161], [4.235, 2.705, 22.564], [2.487, 9.369, 23.039], [9.336, 3.708, 20.804], [2.625, 4.293, 20.873], [0.675, 7.615, 18.272], [5.99, 9.472, 20.917], [7.444, 6.717, 18.006], [9.49, 0.309, 24.565], [5.989, 5.557, 24.567], [1.14, 2.237, 19.541], [5.523, 6.678, 20.752], [7.833, 9.93, 20.051], [2.484, 0.307, 24.568], [6.05, 3.298, 18.369], [7.738, 5.236, 22.752], [0.741, 7.958, 22.55], [5.985, 2.75, 24.518], [9.486, 4.12, 23.048], [5.959, 4.056, 20.886], [3.074, 6.81, 19.801], [1.141, 4.475, 18.329], [1.286, 3.015, 14.247], [2.111, 9.36, 14.262], [1.127, 1.83, 16.915], [4.522, 8.879, 18.552], [3.275, 7.144, 16.927], [7.043, 1.283, 19.584], [9.323, 4.372, 15.407], [0.906, 0.444, 13.09], [0.382, 6.907, 11.887], [7.168, 7.505, 14.153], [7.472, 6.626, 20.976], [8.854, 10.277, 18.234], [5.459, 1.417, 18.123], [4.479, 1.992, 12.656], [4.349, 5.385, 15.31], [2.144, 0.54, 19.89], [2.002, 6.205, 18.202], [8.296, 7.934, 12.655], [2.985, 0.611, 14.503], [10.14, 1.474, 18.384], [2.441, 1.818, 12.993], [5.684, 8.802, 14.801], [8.385, 6.344, 15.219], [5.637, 0.076, 15.744], [4.865, 1.539, 14.87], [0.649, 9.754, 15.641]]}, "run_times": ["melt and quench of 2 cells with the learned potential PET-MAD, 64 runs (171 atoms): 2,186 to 6,576 s each on 4 vCPUs (AMD EPYC, Intel Xeon).", "r²SCAN relaxation, 127 runs (171 atoms): 106 to 808 s each on 16 vCPUs (AMD EPYC, Intel Xeon).", "HSE06 single point, 4 runs (171 atoms): 643 to 748 s each on 16 vCPUs (AMD EPYC)."]}